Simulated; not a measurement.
{"formula": "Cs2SeS", "space_group": "P2_1/c", "property": "refractive index and optical absorption", "method": {"name": "r²SCAN+rVV10 by independent particles, moved to HSE06's gap, without excitons, local fields, phonons or spin–orbit coupling", "program": "dft", "known_error": "In our tests on 54 crystals with direct gaps over 1.2 eV, it missed the refractive index measured below the gap by 3% on average, while Abbe numbers were about a quarter too high, and absorption near the edge was often only half the measured."}, "notes": ["Local fields, which are strong in a molecule or a molecular ion, would lower the index most along its bonds, and can halve the birefringence.", "The onsets share the error of HSE06's gap. In our tests on 150 semiconductors to which it gave 1 to 4 eV, HSE06 missed the measured gap by 0.3 eV on average, and was up to about 1 eV too narrow in ionic ones.", "Coordinates of k are in the reciprocal axes of the conventional cell.", "The remaining notes are on the crystal's structure and ground state.", "The gap in r²SCAN+rVV10 is typically 20 to 30% too narrow, by our tests."], "caution": "The crystal's structure or ground state is in some doubt; see the notes after the results.", "values": {"refractive_index_at_long_wavelengths": 1.99, "electronic_permittivity": 3.96, "refractive_index_at_589_nm": 2.1, "refractive_index_at_589_nm_by_polarisation": {"at 37° from c": 1.92, "along b": 2.05, "at 31° from a": 2.32}, "birefringence_at_long_wavelengths": 0.289, "birefringence_at_589_nm": 0.403, "abbe_number": 9.4, "onset_of_direct_absorption_at_1_per_μm_eV": 2.97, "onset_above_band_gap_eV": 0.19, "onset_of_direct_absorption_at_10_per_μm_eV": 3.16, "direct_absorption_at_589_nm_per_μm": 0, "efficiency_of_an_ideal_solar_cell_0.5_μm_thick_by_direct_absorption_percent": 4.7}, "structure": {"cell": {"a": 8.595, "b": 5.982, "c": 12.328, "beta": 95.68}, "sites": [["Cs", "4e", -0.0009, 0.2188, 0.1195], ["Cs", "4e", 0.4324, 0.5326, 0.8483], ["Se", "4e", 0.3475, 0.549, 0.5541], ["S", "4e", 0.1929, 0.7117, 0.1404]], "relaxed_in": "r²SCAN+rVV10", "starting_structure": "a calculated one from the Alexandria database"}, "ground_state": {"method": "r²SCAN+rVV10", "program": "dft", "energy_above_hull_meV_per_atom": 39, "magnetic_order": "none"}, "notes_on_the_results": {"notes": ["Every transition is moved up by 0.73 eV, which makes the least direct gap 2.93 eV, as in HSE06. The band gap in HSE06 is 2.78 eV, and without phonons nothing is absorbed between the two.", "The transition across r²SCAN+rVV10's least direct gap, at a point near k = (0.4, 0, 0.16), is forbidden or nearly so: its Kane energy 2|p|²/m is under 0.01 eV. The first transition at that point whose mean Kane energy is 1 eV or more lies 2.26 eV higher.", "Some polarisation reaches 1 per μm at 2.95 eV, and at 3.06 eV all of them do, a spread of 0.11 eV. The first polarisation lies at 22° from a and the last along b, 90° apart.", "Up to 10 eV, the mean ε₂, smoothed by 0.1 eV, has peaks of 3.0 at 3.3 eV, 2.4 at 4.2 eV, 11 at 6.1 eV and 4.2 at 7.8 eV.", "Sunlight (AM1.5G) offers 3.3 mA/cm² above the band gap of 2.78 eV, of which a film 500 nm thick on a mirror, with no reflection at its front, absorbs 2.1 by direct transitions. With only the radiative loss of a perfect absorber with that gap, a film's efficiency would be 4.7%.", "The remaining notes are on the crystal's structure and ground state.", "The crystal's relaxation moved far from the starting structure."]}, "run_times": {"this_property": ["HSE06 single point with band energies (16 atoms, 18 k-points, bands at 8 k-points): 59 s on 32 vCPUs (Intel Xeon).", "r²SCAN+rVV10 single point with independent-particle optics (16 atoms, 32 k-points, 16-point k-mesh for the optics, 186 bands, k·p interpolation between the k-points): 2.9 min on 4 vCPUs (Intel Xeon).", "r²SCAN+rVV10 single point with independent-particle optics (16 atoms, 32 k-points, 1 k-point for the optics, 35 empty bands): 27 s on 16 vCPUs (Intel Xeon).", "Together these used 50 vCPU-minutes."]}}